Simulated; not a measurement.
{"formula": "Zr4Zn3Al", "space_group": "P4/mmm", "property": "relaxed structure and formation energy", "method": {"name": "r²SCAN", "program": "dft", "known_error": "On alloys and other crystals with few anions or none in our tests, it missed measured formation enthalpies by 0.05 eV per atom and volumes by 1.5% on average. Its competing phases and elements may have used any of our builds. Put on one zero, their energies agreed within 0.13 meV per atom in nine of ten, but about one magnetic run in fifty ended in another state."}, "notes": ["A learned potential took the relaxation's first steps, and DFT finished it. No distortion of lower symmetry was looked for, except any that an order of spins or orbitals brings, so the crystal may be unstable against one.", "The hull is built from a list of measured and predicted phases of these elements, in the same method. Most of those were relaxed by a learned potential and then loosely by DFT, which in a few left the potential's cell as it was.", "In our tests the cohesive energies of 22 transition metals missed by 0.4 eV per atom on average, and a compound carries its elements' errors in proportion.", "The states at the Fermi level are averaged over about 0.1 eV.", "A label such as Zr1 counts that element's sites, in the structure's order.", "The formation energy is relative to ω-Zr (lower in r²SCAN than its usual form), hcp Zn and fcc Al.", "Our list of phases has no other structure of this formula, so none was compared."], "values": {"formation_energy_eV_per_atom": -0.339, "energy_above_hull_meV_per_atom": 46, "cohesive_energy_eV_per_atom": 4.18, "band_gap_eV": 0.0, "states_at_fermi_level_per_eV_per_atom": 0.58, "unenhanced_sommerfeld_coefficient_mJ_per_K2_per_mol_of_atoms": 1.36, "density_g_per_cm3": 6.58, "volume_Å3_per_atom": 18.54, "magnetic_order": "none", "dimensions_of_bonding": 3, "is_polar": false, "nearest_neighbours_Å": {"Zr–Zn": 2.88, "Zr–Al": 2.97}, "neighbours": {"Zr1": "8 Zn (4 at 2.88 and 4 at 2.90 Å) and 4 Zr at 3.12 Å [cuboctahedron]", "Zr2": "4 Zn at 2.92 Å, 4 Al at 2.97 Å and 4 Zr at 3.12 Å [cuboctahedron]", "Zn1": "8 Zr at 2.90 Å and 4 Zn at 3.12 Å [cuboctahedron]", "Zn2": "8 Zr (4 at 2.88 and 4 at 2.92 Å) and 4 Zn at 3.12 Å [cuboctahedron]", "Al": "8 Zr at 2.97 Å and 4 Al at 3.12 Å [cuboctahedron]"}, "shortest_distances_of_other_pairs_Å": {"Zn–Al": 3.89}, "lowest_mixture_of_other_formulas": [{"formula": "ZrZn", "space_group": "Pm-3m", "share_of_atoms": 0.583, "formation_energy_eV_per_atom": -0.322, "structure_is_from": "the Materials Project"}, {"formula": "Zr4Al3", "space_group": "P6/mmm", "share_of_atoms": 0.292, "formation_energy_eV_per_atom": -0.512, "structure_is_from": "the Materials Project"}, {"formula": "ZrZn2", "space_group": "Fd-3m", "share_of_atoms": 0.125, "formation_energy_eV_per_atom": -0.374, "structure_is_from": "the Materials Project"}], "energy_above_that_mixture_meV_per_atom": 46}, "structure": {"cell": {"a": 3.116, "c": 15.274}, "sites": [["Zr", "2g", 0, 0, 0.1232], ["Zr", "2g", 0, 0, 0.3701], ["Zn", "1c", 0.5, 0.5, 0], ["Zn", "2h", 0.5, 0.5, 0.2452], ["Al", "1d", 0.5, 0.5, 0.5]], "relaxed_in": "r²SCAN", "before_relaxation": {"source": "a calculated one from the Alexandria database", "space_group": "P4/mmm", "cell": {"a": 3.113, "c": 15.532}, "sites": [["Zr", "2g", 0, 0, 0.1236], ["Zr", "2g", 0, 0, 0.3717], ["Zn", "1c", 0.5, 0.5, 0], ["Zn", "2h", 0.5, 0.5, 0.2461], ["Al", "1d", 0.5, 0.5, 0.5]]}}, "notes_on_the_results": {"notes": ["The relaxed crystal is itself among the listed phases, one from Alexandria.", "No lower state came from starting with parallel or opposed spins."]}, "run_times": {"relaxation_and_ground_state": ["The learned potential PET-MAD, first guess at the structure, which DFT may not use (8 atoms): 10 s on 4 vCPUs (AMD EPYC).", "r²SCAN single point, 11 runs: from 9 s (8 atoms, 256 k-points, light settings) to 23 s (8 atoms, 256 k-points, spin-polarised, light settings) on 4 vCPUs (AMD EPYC), summing to 3.2 min.", "r²SCAN relaxation (8 atoms, 288 k-points, 7 steps): 23 s on 4 vCPUs (AMD EPYC).", "r²SCAN single point with band energies (8 atoms, 324 k-points, bands at 162 k-points): 24 s on 4 vCPUs (AMD EPYC).", "Together these used 16 vCPU-minutes."]}}